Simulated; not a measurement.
{"formula": "Ir2S3", "space_group": "Pbcn", "property": "relaxed structure and ground state", "method": {"name": "HSEsol", "program": "dft", "in_general": "The crystal is relaxed with density functional theory in a plane-wave PAW code, using HSEsol, a hybrid of PBEsol with a quarter of exact exchange at short range, with spin. DFT starts from a learned potential's guess (PET-MAD or PET-OMat) where that lies near the starting structure, and from the starting structure too where the guess goes far. A few collinear magnetic orders are tried wherever a moment survives, and the relaxation keeps the starting symmetry unless such an order lowers it. All this is at 0 K, for perfectly ordered crystals, without zero-point energy, spin–orbit coupling, a Hubbard U or long-range dispersion forces. Here r²SCAN relaxes each crystal first and searches its magnetic orders. HSEsol then relaxes it again on a coarser k-mesh, and its energy is corrected to the usual mesh by the change that r²SCAN shows between the two. In HSE06, where we tested it, that leaves an error of about 2 meV per atom in an insulator, and up to 20 in a metal. Where both functionals give a crystal no moments and a gap of over 0.15 eV, and r²SCAN shows that the coarser mesh displaces its structure, that is corrected in the same way.", "caveats": ["HSEsol keeps HSE06's screening length, which HSE06's authors chose partly by its agreement with 13 solids' measured band gaps, and this crystal may have been among them."]}, "structure": {"cell": {"a": 8.387, "b": 5.962, "c": 6.101}, "sites": [["Ir", "8d", 0.1078, 0.2495, 0.0301], ["S", "4c", 0, 0.5439, 0.25], ["S", "8d", 0.1498, 0.1092, 0.3901]], "relaxed_in": "HSEsol", "starting_structure": "a calculated one from the Materials Project", "before_relaxation": {"space_group": "Pbcn", "cell": {"a": 8.514, "b": 6.04, "c": 6.175}, "sites": [["Ir", "8d", 0.108, 0.2492, 0.0296], ["S", "4c", 0, 0.5447, 0.25], ["S", "8d", 0.1501, 0.1094, 0.3911]]}}, "values": {"volume_Å3_per_atom": 15.25, "density_g_per_cm3": 10.46, "formation_energy_eV_per_atom": -0.648, "band_gap_eV": 1.81, "least_direct_gap_eV": 1.83, "magnetic_order": "none"}, "notes_on_the_results": {"notes": ["Relaxed Ir₂S₃: space group Pbcn, 20 atoms in the primitive cell, 15.25 Å³ per atom, 10.46 g/cm³", "Neighbours: Ir has 6 S at 2.29 to 2.39 Å [IrS₆ octahedron, angles 78 to 109°]. S1 has 4 Ir (2 at 2.29 and 2 at 2.39 Å). S2 has 4 Ir at 2.33 to 2.38 Å. The shortest Ir–Ir distance is 3.23 Å.", "Formation energy: −0.648 eV per atom, from fcc Ir (space group Fm-3m) and orthorhombic S₈ (space group Fddd).", "Magnetism: no moments.", "r²SCAN had relaxed the crystal to 15.80 Å³ per atom.", "Band gap (HSEsol): 1.81 eV, indirect, from Γ to a point near k = (0.43, 0.5, 0.35). The least direct gap is 1.83 eV, at Γ. On this structure r²SCAN's gap is 1.20 eV, and its least direct gap is 1.25 eV. Here k is in the reciprocal axes of the conventional cell."]}, "run_times": {"this_calculation": ["r²SCAN single point, 3 runs (20 atoms): from 6 s (3×3×3 k-mesh) to 11 s (108 k-points) on 4 vCPUs (AMD EPYC), summing to 27 s.", "r²SCAN single point (20 atoms, 192 k-points): 15 s on 16 vCPUs (Intel Xeon).", "r²SCAN relaxation (20 atoms, 36 k-points, 6 steps): 6 s on 16 vCPUs (AMD EPYC).", "HSEsol relaxation (20 atoms, 3×3×3 k-mesh, 5 steps): 5.2 min on 16 vCPUs (AMD EPYC).", "r²SCAN single point with band energies (20 atoms, 36 k-points, bands at 73 k-points): 12 s on 16 vCPUs (Intel Xeon).", "r²SCAN single point with band energies, 2 runs (20 atoms, 36 k-points): 11 s (bands at 21 k-points) and 11 s (bands at 20 k-points) on 4 vCPUs (AMD EPYC).", "HSEsol single point with band energies (20 atoms, 64 k-points, bands at 2 k-points): 6.2 min on 16 vCPUs (Intel Xeon).", "Together these used 3.2 vCPU-hours."]}}